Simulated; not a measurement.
{"formula": "MnPd2Pt8", "space_group": "C2/m", "property": "altermagnetism and spin splitting", "method": {"name": "r²SCAN", "program": "dft", "known_error": "Its classing of a given order agreed with a second analysis for all 137 antiferromagnets in our tests, so it is as sure as the calculated order and structure."}, "notes": ["The values leave out spin–orbit coupling.", "The remaining notes are on the crystal's structure and ground state.", "r²SCAN can give a metal moments that are too large, or that the real one lacks, and can choose the wrong order."], "structure": {"cell": {"a": 14.175, "b": 3.904, "c": 6.22, "beta": 105.2}, "sites": [["Mn", "2a", 0, 0, 0], ["Pd", "4i", 0.2762, 0, 0.3675], ["Pt", "4i", 0.0901, 0, 0.4417], ["Pt", "4i", 0.1807, 0, 0.9123], ["Pt", "4i", 0.3664, 0, 0.8244], ["Pt", "4i", 0.4548, 0, 0.2727]], "relaxed_in": "r²SCAN", "starting_structure": "a calculated one from the Alexandria database"}, "values": {"is_altermagnet": false, "largest_spin_moment_within_a_sphere_μB": 4.04}, "ground_state": {"method": "r²SCAN", "program": "dft", "energy_above_hull_meV_per_atom": 9, "magnetic_order": "antiferromagnetic"}, "notes_on_the_results": {"notes": ["In the calculated order, spins are parallel out to 3.90 Å, and opposed in all of the Mn–Mn pairs at 6.22 Å and in all at 7.35 Å. The real crystal's pattern can be another.", "It isn't an altermagnet, since a translation takes one spin's atoms to the other's, which makes the two spins' bands the same at every k-point. None of the orders that were searched is one."]}}